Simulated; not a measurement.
{"formula": "TlGaTe2", "space_group": "I4/mcm", "property": "surface energy and band edges", "of": {"face": "(1 1 0)", "termination": "half a plane of Tl, with Te at 0.97 Å beneath it as cut"}, "method": {"name": "r²SCAN+rVV10 on a slab, with HSE06 for the band edges that are marked so", "program": "dft", "known_error": "In our tests on ten faces, ionisation energies were on average 0.4 eV off in HSE06 and 0.8 in r²SCAN, and up to 1.1 and 1.7 too low (MgO), and seven faces' affinities 0.3 and 0.4 eV off on average, and up to 0.9 and 1.2; the surface energy is untested."}, "notes": ["The cut leaves half of one plane on each side, and a face that ends in a whole plane can have very different values.", "The cut breaks 19.5 Tl–Te (3.58 Å) bonds per nm², besides 4.9 Tl–Tl (3.42 Å) contacts, for the two new faces together.", "The slab is bare and stoichiometric. A learned potential (PET-OMat) chose its cut and starting positions, from which r²SCAN+rVV10 relaxed it, with its middle held. A reconstruction may have been missed.", "The remaining notes are on the crystal's structure and ground state.", "Without spin–orbit coupling, a narrow gap in r²SCAN+rVV10 of a compound of Sb, Te, Hg or Tl can be too wide as well as too narrow.", "With spin–orbit coupling a gap in r²SCAN+rVV10 is usually too narrow, so it needn't be nearer the real one than the gap without."], "structure": {"cell": {"a": 8.465, "c": 6.837}, "sites": [["Tl", "4a", 0, 0, 0.25], ["Ga", "4b", 0, 0.5, 0.25], ["Te", "8h", 0.1691, 0.6691, 0]], "relaxed_in": "r²SCAN+rVV10", "starting_structure": "a measured one from the Crystallography Open Database", "slab": {"atoms": 32, "thickness_A": 23.9, "surface_cell": {"a": 6.84, "b": 6.89, "gamma": 60.3}}}, "values": {"surface_energy_J_per_m2": 0.31, "ionisation_energy_eV": 4.33, "electron_affinity_eV": 3.66, "ionisation_energy_hse06_eV": 4.38, "electron_affinity_hse06_eV": 3.47, "gap_at_face_eV": 0.67, "tensile_surface_stress_averaged_over_directions_N_per_m": 0.2, "outer_atoms_move_out_from_slab_middle_A": {"Tl": -0.37}}, "ground_state": {"method": "r²SCAN+rVV10", "program": "dft", "energy_above_hull_meV_per_atom": 0, "magnetic_order": "none"}, "notes_on_the_results": {"notes": ["The values leave out spin–orbit coupling, which takes the crystal's gap from 0.67 to 0.55 eV, and can move both band edges."]}, "run_times": {"this_property": ["The learned potential PET-OMat, first guess at the structure, which DFT may not use (8 atoms): 9 s on 4 vCPUs (AMD EPYC).", "The learned potential PET-OMat, screening and relaxations of candidate slabs, 3 runs (at most 128 atoms): from 53 s (1 face) to 4.2 min (13 faces) on 16 vCPUs, summing to 6.2 min.", "r²SCAN+rVV10 relaxation in a fixed cell (24 atoms, 16 k-points, cell with vacuum, 5 steps): 2.1 min on 4 vCPUs (Intel Xeon 6975P-C).", "r²SCAN+rVV10 relaxation in a fixed cell (32 atoms, 16 k-points, cell with vacuum, 2 steps): 30 s on 16 vCPUs (AMD EPYC).", "r²SCAN+rVV10 single point, 4 runs: from 15 s (8 atoms, 150 k-points) to 52 s (32 atoms, 25 k-points, cell with vacuum) on 4 vCPUs, summing to 2.4 min.", "r²SCAN+rVV10 single point with band energies, 2 runs: 5 s (8 atoms, 5×5×5 k-mesh, bands at 1 k-point) and 1.7 min (32 atoms, 25 k-points, bands at 20 k-points, cell with vacuum) on 4 vCPUs (Intel Xeon 6975P-C).", "HSE06 single point with band energies (8 atoms, 4×4×4 k-mesh, bands at 6 k-points): 34 s on 16 vCPUs (Intel Xeon).", "r²SCAN+rVV10 single point with band energies (8 atoms, 4×4×4 k-mesh, bands at 1 k-point): 7 s on 4 vCPUs (Intel Xeon).", "r²SCAN+rVV10 single point with band energies, 2 runs (cell with vacuum): 34 s (40 atoms, 20 k-points, bands at 16 k-points) and 67 s (32 atoms, 25 k-points, bands at 20 k-points) on 16 vCPUs.", "r²SCAN+rVV10 single point, 3 runs: from 21 s (8 atoms, 175 k-points) to 39 s (24 atoms, 9 k-points, cell with vacuum) on 4 vCPUs (Intel Xeon), summing to 87 s.", "r²SCAN+rVV10 single point, 5 runs (cell with vacuum): from 8 s (24 atoms, 9 k-points) to 29 s (24 atoms, 25 k-points) on 16 vCPUs, summing to 96 s.", "HSE06 single point, 3 runs (24 atoms, cell with vacuum): from 30 s (6 k-points) to 75 s (9 k-points) on 16 vCPUs, summing to 2.5 min.", "r²SCAN+rVV10 relaxation in a fixed cell, 4 runs (cell with vacuum): from 19 s (24 atoms, 12 k-points, 4 steps) to 34 s (24 atoms, 16 k-points, 7 steps) on 16 vCPUs (AMD EPYC), summing to 1.7 min.", "Together these used 4.5 vCPU-hours.", "These runs were for 3 cuts of its faces together."]}}